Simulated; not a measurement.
{"material": "amorphous La₂Si₂O₇ on Si", "family": "amorphous insulators on silicon, germanium and other cubic channels", "design": {"channel": "Si", "host": "Si", "guest": "La", "share": 0.5, "nitrogen": 0}, "what": "one periodic stack of amorphous La₂Si₂O₇ and Si(001), with two interfaces", "formula": "La20O86Si108", "method": "A stack is periodic, with two abrupt interfaces on Si(001), and has no native oxide, interlayer, hydrogen or fixed charge. The insulator has just enough extra anions to take the electrons of the faces' cut bonds. The insulator was melted and quenched between the faces by the learned potential PET-MAD, with every mass set to 25 u, under restraints that keep the channel whole, its back bonds free of anions, the anions apart and the film unpolarised. Then r²SCAN relaxed it for up to about eight steps at one k-point, with the channel's inner planes held, and lined up the two sides by the potentials at their atoms. The insulator's edges are medians over 6 cells of the glass alone, which PET-MAD quenched and r²SCAN relaxed. They are from PBE0 with 1/ε∞ of exact exchange, in one snapshot of PET-MAD's zero-point and 300 K vibrations. The channel's edges are HSE06's at r²SCAN's lattice, with the valence edge raised as spin–orbit coupling raises r²SCAN's. The code is our DFT code, but for the channel's lattice and spin–orbit shift and the glass's ε∞, which are VASP's.", "check_against_measurements": {"summary": "This method failed its check, against internal photoemission from one group on 12 channels and photoemission from seven groups on silicon. Between channels, a change in the insulator's conduction edge over the channel's valence edge was 0.68 eV off (root mean square), where 0.5 was allowed and predicting no change gives 0.70. A change of insulator was 0.69 eV off for electrons, against 0.64, and 0.87 for holes, against 0.92. Without silica, both were about twice as far off as predicting no change. Against internal photoemission, the conduction edges of insulators other than silica lay 0.5 eV too low on silicon, on average, and 0.5 eV too high on germanium. Barriers for holes were 0.7 eV too high on average, and Al₂O₃'s and HfO₂'s on silicon 0.9 to 2.3 eV too high. Nine of the alloy channels weren't compared, SiGe among them. The channel's gap, which the barrier for electrons subtracts, is unchecked, as are the density, the permittivity and the bonds.", "properties": {}}, "caveats": ["The potential feels no long-range field, and it sets where the ions near the interface end up, and so the interface's dipole. Melting eight pairs again in r²SCAN moved their mean barriers by up to 0.7 eV, and the standard errors leave that out.", "A stack has a gap if r²SCAN gives it over 0.3 eV at its one k-point. The others are averaged in, and the mean is unsound if they are the majority.", "By our own rule, a cell is partly crystallised if its cations' strongest Bragg peak is over half a perfect crystal's. Glassy ones have 0.15 to 0.4 of it, and some lie between.", "The hybrid's gaps of these glasses can miss those of real films by about 2 eV either way. Silica's is 9.9 eV against a measured 8.9 (Afanas'ev and Stesmans, 2000)."], "against_photoemission": "This very pair wasn't compared. In the check's AlLaO₃ on Si, the insulator's conduction edge over the channel's valence edge is within 0.1 eV of one group's measured value, and the barrier for holes is 0.36 eV above what follows from that group's gap of the insulator. In the check's Si₀.₆Hf₀.₄O₂ on Si, the insulator's conduction edge over the channel's valence edge is 0.28 eV above one group's measured value, and the barrier for holes is 1.22 eV above one group's measured value. In the check's LaLuO₃ on Si, the insulator's conduction edge over the channel's valence edge is 0.12 eV below one group's measured value, and the barrier for holes is 0.21 eV above what follows from that group's gap of the insulator. In the check's LaScO₃ on Si, the insulator's conduction edge over the channel's valence edge is 0.18 eV below one group's measured value, and the barrier for holes is within 0.1 eV of what follows from that group's gap of the insulator. In the check's SiO₂ on Si, the insulator's conduction edge over the channel's valence edge is 0.11 eV below the median of 3 series of measurements (whose values span 0.2 eV), and the barrier for holes is 1.13 eV above the median of 5 series of measurements (whose values span 0.5 eV). This design may miss by another amount.", "this_stack": {"electron_barrier_ev": 2.135, "hole_barrier_ev": 3.502, "r2scan_gap_at_one_k_point_ev": 1.183}, "mean_of_all_stacks": {"electron_barrier_ev": 2.336, "hole_barrier_ev": 3.301, "percent_with_a_gap": 80.0}, "partly_crystallised": false, "strongest_bragg_peak_of_the_cations": 0.218, "mean_atom_of_the_channel_faces": {"bonds_to_insulator_anions": 2.0, "bonds_to_insulator_cations": 0.0, "bonds_along_the_face": 0.0, "share_with_under_four_bonds": 0.0}, "largest_force_left_ev_angstrom": 0.043, "quench_ps": 13.8, "structure_from_learned_potential": {"lattice_angstrom": [[10.88, 0.0, 0.0], [0.0, 10.88, 0.0], [0.0, 0.0, 31.488]], "sites_fractional": [["Si", 0.9651, 0.9811, 0.4309], ["Si", 0.2639, 0.2748, 0.429], ["Si", 0.0288, 0.5093, 0.432], ["Si", 0.2285, 0.7235, 0.4349], ["Si", 0.5159, 0.0163, 0.4344], ["Si", 0.7283, 0.2187, 0.4306], ["Si", 0.4707, 0.4781, 0.4327], ["Si", 0.7643, 0.7663, 0.4322], ["Si", 0.1257, 0.3759, 0.3848], ["Si", 0.372, 0.1215, 0.3909], ["Si", 0.1234, 0.8744, 0.3935], ["Si", 0.367, 0.6196, 0.3882], ["Si", 0.6219, 0.3734, 0.3921], ["Si", 0.8664, 0.1187, 0.3852], ["Si", 0.6205, 0.8732, 0.3892], ["Si", 0.8729, 0.6164, 0.3929], ["Si", 0.9969, 0.2467, 0.3452], ["Si", 0.2461, 0.9977, 0.3477], ["Si", 0.998, 0.7479, 0.3482], ["Si", 0.2494, 0.5002, 0.3429], ["Si", 0.4984, 0.2485, 0.3469], ["Si", 0.7434, 0.9935, 0.3436], ["Si", 0.4964, 0.7464, 0.3465], ["Si", 0.7475, 0.497, 0.3477], ["Si", 0.125, 0.125, 0.3023], ["Si", 0.375, 0.375, 0.3023], ["Si", 0.125, 0.625, 0.3023], ["Si", 0.375, 0.875, 0.3023], ["Si", 0.625, 0.125, 0.3023], ["Si", 0.875, 0.375, 0.3023], ["Si", 0.625, 0.625, 0.3023], ["Si", 0.875, 0.875, 0.3023], ["Si", 0.0, 0.0, 0.2591], ["Si", 0.25, 0.25, 0.2591], ["Si", 0.0, 0.5, 0.2591], ["Si", 0.25, 0.75, 0.2591], ["Si", 0.5, 0.0, 0.2591], ["Si", 0.75, 0.25, 0.2591], ["Si", 0.5, 0.5, 0.2591], ["Si", 0.75, 0.75, 0.2591], ["Si", 0.125, 0.375, 0.2159], ["Si", 0.375, 0.125, 0.2159], ["Si", 0.125, 0.875, 0.2159], ["Si", 0.375, 0.625, 0.2159], ["Si", 0.625, 0.375, 0.2159], ["Si", 0.875, 0.125, 0.2159], ["Si", 0.625, 0.875, 0.2159], ["Si", 0.875, 0.625, 0.2159], ["Si", 0.0, 0.25, 0.1728], ["Si", 0.25, 0.0, 0.1728], ["Si", 0.0, 0.75, 0.1728], ["Si", 0.25, 0.5, 0.1728], ["Si", 0.5, 0.25, 0.1728], ["Si", 0.75, 0.0, 0.1728], ["Si", 0.5, 0.75, 0.1728], ["Si", 0.75, 0.5, 0.1728], ["Si", 0.125, 0.125, 0.1296], ["Si", 0.375, 0.375, 0.1296], ["Si", 0.125, 0.625, 0.1296], ["Si", 0.375, 0.875, 0.1296], ["Si", 0.625, 0.125, 0.1296], ["Si", 0.875, 0.375, 0.1296], ["Si", 0.625, 0.625, 0.1296], ["Si", 0.875, 0.875, 0.1296], ["Si", 0.0052, 0.9974, 0.0855], ["Si", 0.2555, 0.2458, 0.087], ["Si", 0.9997, 0.5039, 0.0869], ["Si", 0.2488, 0.7512, 0.084], ["Si", 0.5048, 0.0005, 0.0861], ["Si", 0.7509, 0.2456, 0.0865], ["Si", 0.4997, 0.5059, 0.0845], ["Si", 0.7503, 0.745, 0.0866], ["Si", 0.1326, 0.3785, 0.0479], ["Si", 0.3865, 0.1289, 0.0418], ["Si", 0.1275, 0.8768, 0.0382], ["Si", 0.3739, 0.6316, 0.0383], ["Si", 0.6305, 0.3753, 0.0442], ["Si", 0.875, 0.1177, 0.0434], ["Si", 0.6316, 0.8735, 0.0439], ["Si", 0.8739, 0.6246, 0.0414], ["Si", 0.9964, 0.2612, 0.0087], ["Si", 0.2774, 0.9933, 0.9981], ["Si", 0.9762, 0.7677, 0.9974], ["Si", 0.2639, 0.4798, 0.9992], ["Si", 0.4873, 0.2852, 0.9987], ["Si", 0.7702, 0.9768, 0.9988], ["Si", 0.4873, 0.7808, 0.9983], ["Si", 0.7785, 0.4652, 0.0004], ["O", 0.5085, 0.6345, 0.5676], ["O", 0.8042, 0.3276, 0.5973], ["O", 0.6116, 0.3446, 0.8196], ["O", 0.4515, 0.3005, 0.7544], ["O", 0.1865, 0.6783, 0.801], ["Si", 0.8271, 0.7002, 0.6324], ["O", 0.6221, 0.8779, 0.8917], ["La", 0.8026, 0.8516, 0.5353], ["O", 0.8174, 0.0744, 0.5418], ["O", 0.7099, 0.736, 0.479], ["O", 0.2676, 0.2447, 0.9041], ["O", 0.8584, 0.8218, 0.6055], ["La", 0.4292, 0.9758, 0.7959], ["Si", 0.4702, 0.3603, 0.8001], ["O", 0.7595, 0.4274, 0.7592], ["O", 0.6921, 0.79, 0.7342], ["O", 0.9074, 0.057, 0.729], ["La", 0.0395, 0.2884, 0.6084], ["O", 0.1788, 0.8121, 0.8781], ["O", 0.6191, 0.1237, 0.4445], ["O", 0.9748, 0.0524, 0.4775], ["O", 0.1986, 0.4331, 0.8446], ["Si", 0.7584, 0.3575, 0.8046], ["O", 0.6906, 0.0305, 0.9608], ["O", 0.118, 0.0338, 0.8956], ["O", 0.4925, 0.0417, 0.7304], ["O", 0.5723, 0.5976, 0.7266], ["O", 0.5647, 0.6408, 0.8781], ["O", 0.7785, 0.7087, 0.9102], ["O", 0.3898, 0.8928, 0.9826], ["Si", 0.4837, 0.4992, 0.586], ["Si", 0.131, 0.412, 0.7972], ["La", 0.9579, 0.8092, 0.8921], ["O", 0.2273, 0.018, 0.8238], ["La", 0.844, 0.8937, 0.7695], ["O", 0.4696, 0.3799, 0.5563], ["O", 0.5987, 0.4599, 0.6197], ["La", 0.5012, 0.0545, 0.9273], ["O", 0.4214, 0.0646, 0.583], ["O", 0.2916, 0.7607, 0.4783], ["Si", 0.7523, 0.452, 0.6188], ["O", 0.1206, 0.0779, 0.6897], ["La", 0.4938, 0.747, 0.5001], ["O", 0.8087, 0.5808, 0.5994], ["Si", 0.6364, 0.7375, 0.9101], ["O", 0.4318, 0.7603, 0.8014], ["La", 0.592, 0.3938, 0.7026], ["O", 0.3876, 0.2822, 0.8344], ["O", 0.1194, 0.6222, 0.4444], ["Si", 0.3059, 0.3511, 0.8708], ["La", 0.3396, 0.6397, 0.7412], ["O", 0.8365, 0.2376, 0.8113], ["Si", 0.5168, 0.0818, 0.6826], ["O", 0.6878, 0.7108, 0.6548], ["Si", 0.6086, 0.7228, 0.6994], ["O", 0.9904, 0.594, 0.8711], ["O", 0.8451, 0.682, 0.8104], ["Si", 0.6834, 0.97, 0.8548], ["O", 0.517, 0.552, 0.4726], ["O", 0.3656, 0.4489, 0.6905], ["O", 0.8802, 0.8806, 0.9814], ["O", 0.9902, 0.2391, 0.5275], ["La", 0.2373, 0.2669, 0.7158], ["O", 0.8058, 0.2363, 0.4752], ["O", 0.3731, 0.3656, 0.4484], ["O", 0.3542, 0.5179, 0.6121], ["Si", 0.3149, 0.067, 0.6197], ["La", 0.7248, 0.1123, 0.6132], ["O", 0.6207, 0.8687, 0.5587], ["La", 0.4806, 0.8251, 0.6125], ["O", 0.2151, 0.1641, 0.6002], ["O", 0.7883, 0.4497, 0.6692], ["O", 0.4735, 0.7678, 0.6858], ["O", 0.6473, 0.9026, 0.81], ["O", 0.5543, 0.7337, 0.9542], ["La", 0.602, 0.4218, 0.9011], ["O", 0.6027, 0.0919, 0.8617], ["O", 0.6104, 0.1978, 0.6733], ["Si", 0.1158, 0.7905, 0.7772], ["O", 0.043, 0.2506, 0.8921], ["La", 0.0104, 0.1258, 0.8297], ["O", 0.0749, 0.2142, 0.9676], ["O", 0.4429, 0.5072, 0.8015], ["O", 0.9942, 0.4795, 0.7981], ["O", 0.7951, 0.4643, 0.8427], ["O", 0.9369, 0.6726, 0.6654], ["Si", 0.908, 0.5627, 0.8305], ["La", 0.3246, 0.6609, 0.8588], ["Si", 0.093, 0.3289, 0.5044], ["O", 0.3902, 0.4558, 0.8918], ["O", 0.4697, 0.962, 0.4782], ["O", 0.0053, 0.2825, 0.7006], ["O", 0.1733, 0.3656, 0.5449], ["La", 0.3532, 0.2276, 0.5385], ["O", 0.0173, 0.6987, 0.9544], ["La", 0.1178, 0.8416, 0.6779], ["O", 0.0179, 0.4282, 0.4765], ["Si", 0.8892, 0.148, 0.5051], ["O", 0.1865, 0.4636, 0.7528], ["O", 0.8979, 0.3683, 0.9895], ["Si", 0.2286, 0.9511, 0.87], ["Si", 0.981, 0.1339, 0.6935], ["O", 0.5808, 0.9825, 0.6505], ["O", 0.7315, 0.4868, 0.9523], ["O", 0.1869, 0.2431, 0.4745], ["Si", 0.2738, 0.5107, 0.655], ["O", 0.1559, 0.4181, 0.6526], ["O", 0.1279, 0.2661, 0.7888], ["Si", 0.1449, 0.1671, 0.9232], ["O", 0.8709, 0.8697, 0.4462], ["O", 0.3772, 0.3842, 0.9909], ["La", 0.955, 0.5063, 0.7142], ["O", 0.0333, 0.8812, 0.8073], ["O", 0.2277, 0.6449, 0.6722], ["La", 0.6233, 0.6654, 0.8], ["O", 0.2228, 0.8463, 0.7444], ["O", 0.2746, 0.9262, 0.6299], ["O", 0.8328, 0.9738, 0.8546], ["O", 0.3735, 0.9437, 0.8808], ["O", 0.9159, 0.1253, 0.6456], ["O", 0.2518, 0.0737, 0.9552], ["O", 0.3785, 0.1287, 0.6635], ["La", 0.0125, 0.4596, 0.9273], ["O", 0.0153, 0.7419, 0.7411], ["O", 0.5404, 0.2631, 0.9505], ["O", 0.1949, 0.5038, 0.9546]]}, "structure_after_r2scan": {"lattice_angstrom": [[10.88, 0.0, 0.0], [0.0, 10.88, 0.0], [0.0, 0.0, 31.488]], "sites_fractional": [["Si", 0.964, 0.9846, 0.4304], ["Si", 0.2649, 0.2794, 0.4292], ["Si", 0.0292, 0.5139, 0.4307], ["Si", 0.2287, 0.7262, 0.4342], ["Si", 0.5184, 0.0158, 0.433], ["Si", 0.7278, 0.2194, 0.4292], ["Si", 0.4725, 0.4806, 0.4322], ["Si", 0.7634, 0.7695, 0.4313], ["Si", 0.1267, 0.3785, 0.3846], ["Si", 0.3715, 0.1232, 0.3917], ["Si", 0.1236, 0.8775, 0.3937], ["Si", 0.3674, 0.6215, 0.3882], ["Si", 0.6221, 0.3747, 0.3919], ["Si", 0.8675, 0.1213, 0.3845], ["Si", 0.6216, 0.8745, 0.3879], ["Si", 0.8717, 0.6187, 0.3927], ["Si", 0.9987, 0.2484, 0.3448], ["Si", 0.2471, 0.9991, 0.3475], ["Si", 0.9986, 0.7494, 0.3482], ["Si", 0.2508, 0.5016, 0.3426], ["Si", 0.4983, 0.2489, 0.3469], ["Si", 0.745, 0.9948, 0.343], ["Si", 0.4968, 0.7466, 0.3459], ["Si", 0.7479, 0.4975, 0.3472], ["Si", 0.125, 0.125, 0.3023], ["Si", 0.375, 0.375, 0.3023], ["Si", 0.125, 0.625, 0.3023], ["Si", 0.375, 0.875, 0.3023], ["Si", 0.625, 0.125, 0.3023], ["Si", 0.875, 0.375, 0.3023], ["Si", 0.625, 0.625, 0.3023], ["Si", 0.875, 0.875, 0.3023], ["Si", 0.0, 0.0, 0.2591], ["Si", 0.25, 0.25, 0.2591], ["Si", 0.0, 0.5, 0.2591], ["Si", 0.25, 0.75, 0.2591], ["Si", 0.5, 0.0, 0.2591], ["Si", 0.75, 0.25, 0.2591], ["Si", 0.5, 0.5, 0.2591], ["Si", 0.75, 0.75, 0.2591], ["Si", 0.125, 0.375, 0.2159], ["Si", 0.375, 0.125, 0.2159], ["Si", 0.125, 0.875, 0.2159], ["Si", 0.375, 0.625, 0.2159], ["Si", 0.625, 0.375, 0.2159], ["Si", 0.875, 0.125, 0.2159], ["Si", 0.625, 0.875, 0.2159], ["Si", 0.875, 0.625, 0.2159], ["Si", 0.0, 0.25, 0.1728], ["Si", 0.25, 0.0, 0.1728], ["Si", 0.0, 0.75, 0.1728], ["Si", 0.25, 0.5, 0.1728], ["Si", 0.5, 0.25, 0.1728], ["Si", 0.75, 0.0, 0.1728], ["Si", 0.5, 0.75, 0.1728], ["Si", 0.75, 0.5, 0.1728], ["Si", 0.125, 0.125, 0.1296], ["Si", 0.375, 0.375, 0.1296], ["Si", 0.125, 0.625, 0.1296], ["Si", 0.375, 0.875, 0.1296], ["Si", 0.625, 0.125, 0.1296], ["Si", 0.875, 0.375, 0.1296], ["Si", 0.625, 0.625, 0.1296], ["Si", 0.875, 0.875, 0.1296], ["Si", 0.0041, 0.998, 0.0856], ["Si", 0.2552, 0.2464, 0.0873], ["Si", 0.9989, 0.5041, 0.0869], ["Si", 0.2479, 0.7527, 0.084], ["Si", 0.5039, 0.001, 0.0864], ["Si", 0.7502, 0.2464, 0.0869], ["Si", 0.499, 0.5063, 0.0847], ["Si", 0.7496, 0.7452, 0.0867], ["Si", 0.1309, 0.3777, 0.0484], ["Si", 0.3857, 0.1298, 0.0421], ["Si", 0.1258, 0.8783, 0.0378], ["Si", 0.3727, 0.6322, 0.0387], ["Si", 0.628, 0.3748, 0.0444], ["Si", 0.8728, 0.1181, 0.0439], ["Si", 0.6296, 0.8736, 0.0445], ["Si", 0.8728, 0.6246, 0.0412], ["Si", 0.9953, 0.2599, 0.0093], ["Si", 0.2771, 0.9954, 0.9982], ["Si", 0.9729, 0.7706, 0.9975], ["Si", 0.2617, 0.4799, 0.0005], ["Si", 0.4847, 0.286, 0.9986], ["Si", 0.766, 0.9788, 0.9995], ["Si", 0.4857, 0.7821, 0.9988], ["Si", 0.7771, 0.4642, 0.0009], ["O", 0.495, 0.6477, 0.5711], ["O", 0.799, 0.3398, 0.5989], ["O", 0.6072, 0.3495, 0.8213], ["O", 0.4469, 0.3046, 0.7554], ["O", 0.1845, 0.6903, 0.8005], ["Si", 0.8244, 0.7126, 0.6315], ["O", 0.6261, 0.8837, 0.8938], ["La", 0.7996, 0.8612, 0.5334], ["O", 0.8133, 0.0849, 0.541], ["O", 0.7084, 0.7412, 0.4782], ["O", 0.2635, 0.2547, 0.9053], ["O", 0.8542, 0.8328, 0.6038], ["La", 0.4386, 0.9857, 0.7982], ["Si", 0.4663, 0.3663, 0.801], ["O", 0.7485, 0.4398, 0.7609], ["O", 0.6942, 0.7911, 0.7345], ["O", 0.8972, 0.0634, 0.7246], ["La", 0.0359, 0.3061, 0.6084], ["O", 0.1714, 0.8175, 0.8774], ["O", 0.6222, 0.122, 0.4443], ["O", 0.9712, 0.0562, 0.4773], ["O", 0.1948, 0.4415, 0.8445], ["Si", 0.7532, 0.3645, 0.8051], ["O", 0.6843, 0.0351, 0.9623], ["O", 0.1193, 0.0404, 0.8953], ["O", 0.5122, 0.0477, 0.7332], ["O", 0.5657, 0.6067, 0.7248], ["O", 0.5639, 0.6482, 0.8778], ["O", 0.7776, 0.7101, 0.9117], ["O", 0.3892, 0.8945, 0.9826], ["Si", 0.4795, 0.5091, 0.5876], ["Si", 0.1279, 0.4213, 0.7971], ["La", 0.9531, 0.8143, 0.8916], ["O", 0.232, 0.0238, 0.824], ["La", 0.8415, 0.903, 0.7677], ["O", 0.4779, 0.3952, 0.5552], ["O", 0.5938, 0.4738, 0.6219], ["La", 0.4976, 0.0553, 0.9268], ["O", 0.4239, 0.0908, 0.5862], ["O", 0.2908, 0.7622, 0.478], ["Si", 0.7475, 0.4645, 0.6203], ["O", 0.1189, 0.0849, 0.6919], ["La", 0.4917, 0.7469, 0.5004], ["O", 0.8052, 0.5907, 0.5998], ["Si", 0.6361, 0.7413, 0.9107], ["O", 0.4335, 0.767, 0.8003], ["La", 0.5871, 0.4016, 0.7037], ["O", 0.384, 0.2909, 0.836], ["O", 0.1186, 0.6262, 0.4444], ["Si", 0.3009, 0.3611, 0.8718], ["La", 0.3382, 0.6512, 0.7406], ["O", 0.8329, 0.2445, 0.8102], ["Si", 0.5257, 0.09, 0.6852], ["O", 0.6855, 0.7238, 0.6543], ["Si", 0.6067, 0.7326, 0.6989], ["O", 0.988, 0.5982, 0.8717], ["O", 0.8442, 0.6892, 0.8118], ["Si", 0.6836, 0.9709, 0.855], ["O", 0.5201, 0.5546, 0.472], ["O", 0.3585, 0.4578, 0.6908], ["O", 0.8759, 0.8828, 0.9818], ["O", 0.9887, 0.2452, 0.5269], ["La", 0.232, 0.2765, 0.716], ["O", 0.8055, 0.2431, 0.4737], ["O", 0.3739, 0.3699, 0.4485], ["O", 0.3454, 0.5091, 0.6114], ["Si", 0.3183, 0.0862, 0.6232], ["La", 0.727, 0.1247, 0.6131], ["O", 0.6159, 0.8747, 0.5573], ["La", 0.482, 0.8405, 0.6128], ["O", 0.2185, 0.1885, 0.6074], ["O", 0.7845, 0.4632, 0.6705], ["O", 0.4734, 0.7847, 0.6864], ["O", 0.6525, 0.8971, 0.8112], ["O", 0.5533, 0.7359, 0.9547], ["La", 0.5963, 0.4289, 0.9019], ["O", 0.5915, 0.0868, 0.8583], ["O", 0.6146, 0.2085, 0.6744], ["Si", 0.1123, 0.8004, 0.7761], ["O", 0.0395, 0.2558, 0.893], ["La", 0.0083, 0.136, 0.8306], ["O", 0.0713, 0.2093, 0.9682], ["O", 0.4407, 0.5135, 0.801], ["O", 0.9901, 0.4862, 0.798], ["O", 0.792, 0.4697, 0.8433], ["O", 0.9349, 0.6867, 0.6645], ["Si", 0.9052, 0.5678, 0.8312], ["La", 0.3252, 0.6718, 0.8578], ["Si", 0.0902, 0.3361, 0.5038], ["O", 0.3842, 0.4674, 0.8926], ["O", 0.4741, 0.9554, 0.4761], ["O", 0.0035, 0.2906, 0.6997], ["O", 0.1667, 0.377, 0.5448], ["La", 0.3517, 0.2476, 0.5412], ["O", 0.0153, 0.7039, 0.9541], ["La", 0.1197, 0.8554, 0.6766], ["O", 0.0151, 0.4342, 0.4756], ["Si", 0.8873, 0.1554, 0.5042], ["O", 0.1831, 0.475, 0.7531], ["O", 0.8967, 0.3675, 0.9906], ["Si", 0.2268, 0.9546, 0.8696], ["Si", 0.9793, 0.1426, 0.692], ["O", 0.5874, 0.994, 0.6512], ["O", 0.7339, 0.4845, 0.9521], ["O", 0.1869, 0.2509, 0.475], ["Si", 0.2685, 0.5209, 0.6551], ["O", 0.1421, 0.44, 0.6544], ["O", 0.1255, 0.2751, 0.7885], ["Si", 0.1429, 0.1729, 0.9234], ["O", 0.8705, 0.8726, 0.4452], ["O", 0.3748, 0.3851, 0.9909], ["La", 0.9556, 0.5213, 0.7133], ["O", 0.0313, 0.8952, 0.8052], ["O", 0.2331, 0.6601, 0.67], ["La", 0.6248, 0.6659, 0.799], ["O", 0.2183, 0.8546, 0.7428], ["O", 0.2751, 0.9442, 0.6294], ["O", 0.832, 0.9845, 0.856], ["O", 0.3709, 0.9369, 0.8812], ["O", 0.9234, 0.1355, 0.6427], ["O", 0.2541, 0.0761, 0.955], ["O", 0.3833, 0.134, 0.6687], ["La", 0.0076, 0.4697, 0.929], ["O", 0.011, 0.7495, 0.7409], ["O", 0.5363, 0.2647, 0.9501], ["O", 0.1903, 0.5065, 0.9565]]}, "definitions": "The barrier for holes is the channel's valence edge less the insulator's, and that for electrons is the insulator's conduction edge less the channel's. By our own rule, the glass's valence edge passes over one filled level for every 20 anions, which in oxides usually puts it 0.2 to 0.7 eV under the highest, and with nitrogen can put it further. Its conduction edge passes over up to as many empty levels that are spread over fewer than ten atoms.", "run_times": ["r²SCAN and HSE06 on the channel's crystal in our DFT code (8 atoms): 26 s on 16 vCPUs (Intel Xeon).", "melt, quench and vibrations of the glass with PET-MAD, 6 runs (99 atoms): 2,179 to 2,580 s each on 4 vCPUs (AMD EPYC).", "r²SCAN relaxation of the glass in our DFT code, 6 runs (99 atoms): 121 to 336 s each on 16 vCPUs (AMD EPYC, Intel Xeon).", "levels of the glass in our DFT code, once with HSE06 and twice with dielectric-dependent PBE0, 6 runs (99 atoms): 197 to 767 s each on 16 vCPUs (AMD EPYC, Intel Xeon).", "melt and quench of the insulator on the channel with PET-MAD, 10 runs (214 atoms): 912 to 1,301 s each on 16 vCPUs (AMD EPYC).", "r²SCAN relaxation of the stack in our DFT code, 10 runs (214 atoms): 134 to 313 s each on 16 vCPUs (AMD EPYC, Intel Xeon)."]}